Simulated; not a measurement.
{"material": "amorphous SiO₂/largely crystalline HfO₂ with an oxide layer of 50% In and 50% La, at 10.9×10¹⁴ cations/cm²", "family": "thinner and thicker dipole layers between amorphous silica and largely crystalline hafnia", "design": {"dopant": "In", "codopant": "La", "share": 50, "cations": 12}, "added_cations_1e14_per_cm2": {"In": 5.44, "La": 5.44}, "method": "Learned potentials made this structure. NEP89 quenched the two films, and PET-MAD relaxed them, and then, with every mass set to 25 u, melted the middle of the stack at 5000 K, held it at 3200 K for 4.5 ps, cooled it to 1400 K in 9 ps and then to 100 K, and relaxed it. r²SCAN at 500 eV (PAW, Γ point, dipole correction) then relaxed it for up to 12 steps, towards 0.12 eV/Å. Atoms tagged 0 stayed where the potentials put them, and those tagged 2 moved as one body. The undoped stacks' and crystalline oxides' values were calculated beforehand in the DFT code, with the same PAW files. A threshold shift is the vacuum step of a blank, which is the same stack with a layer of HfO₂, less this stack's. The blank's layer has as many cations as this one. What HSE06 adds to the blank is taken from a blank with eight. No cell was tested for whether bonds still join the silica to the hafnia.", "check_against_measurements": "At this dose the method failed its check. With La, Al and Y, mean shifts from the blank were 0.37 V off, where predicting no shift gives 0.29, though the three came out in the measured order. From the stack with no layer, which wasn't the check's zero, they were 0.20 V off. The measured values were interpolated or scaled from other doses, and the other elements and quantities are unchecked at this one. No measured shift was compared for In. Measured with La alone, in other stacks: −55 mV for each 10¹⁴/cm² (Suarez-Segovia et al., IEEE Electron Device Letters), and −0.35 V from a cap of unknown dose (Sato et al., VLSI Symposium 2008).", "limits": "There is no silicon channel, gate metal or fixed charge, and the layer was put at the interface by hand. The potentials have no explicit long-range electrostatics. PET-MAD's energies favour large dipoles more than r²SCAN's do, so it probably exaggerates differences between layers. The slab's free faces can set its gap. The melt's height is fixed by an assumed volume for each oxide, which the added thickness mostly repeats.", "note": "This is one small glass. Its step scatters from glass to glass by 0.6 to 1.2 V, depending on the layer, so only the mean of many is a prediction. A state's shares are as the DFT code divides it among the atoms, and another division would give other shares.", "zero_of_the_shifts": "The blank only adds HfO₂ to HfO₂, which should shift nothing, yet its vacuum step lies 0.41 ± 0.05 V from that of the stack with no layer, for an unknown cause. So the zero of these shifts is unsure by about that much, and those from the blank were mostly more negative than the measured ones.", "threshold_shift_of_all_cells_V": {"mean": -0.712, "standard_error": 0.066, "cells": 126, "mean_from_the_stack_with_no_layer": -0.309}, "r2SCAN": {"vacuum_step_hafnia_less_silica_eV": -0.409, "slab_gap_eV": 3.028, "highest_filled_state_shares": {"O": 0.95, "Si": 0.0, "Hf": 0.05, "La": 0.0, "In": 0.0}, "lowest_empty_state_shares": {"O": 0.59, "Si": 0.03, "Hf": 0.05, "La": 0.05, "In": 0.28}, "threshold_shift_V": -1.334, "largest_force_left_eV_per_angstrom": 0.112, "dopants": {"In": {"effective_coordination_number": 4.96, "oxygen_bond_angstrom": 2.14, "share_of_its_oxygens_on_Si": 0.42, "share_of_its_oxygens_on_Hf": 0.46}, "La": {"effective_coordination_number": 5.26, "oxygen_bond_angstrom": 2.459, "share_of_its_oxygens_on_Si": 0.43, "share_of_its_oxygens_on_Hf": 0.57}}, "Si_O_Si_bridges": 39, "oxygens_on_one_Si": 18, "O_O_bonds": 0}, "structure_from_the_learned_potentials": {"cell_angstrom": [10.5, 10.5, 31.0], "elements": "O O O O Si O O Si Si Si O O Si O O O O Si Si O O O O O Si Si O Si O O O O O Si Si Si O Si Si Si Si O O O O O O Si O O O O O O O O O O Si Si Si O O Si O O Si O O O Si O O O O O Hf O O Hf O O O O Hf O O O O O O O Hf O Hf O Hf O O Hf O O Hf Hf Hf Hf O Hf Hf O O Hf O O Hf O O O O O O Hf Hf O Hf O O O O O Hf Hf Hf O O Hf O Hf O O Hf O O O O O O La In O In La O O O O O La La O O O In O O O In La La O O In O In", "tags": "101101000001100010010001011001010111111110001101100101011110111010010001211112222122122111112211122211121112211212122121211121121212222212211222111111111111111111111111111111", "positions_angstrom": [[0.902, 5.638, 10.986], [8.428, 9.501, 7.597], [1.262, 2.483, 9.786], [2.146, 4.61, 17.476], [6.46, 1.243, 6.121], [1.194, 7.309, 13.142], [7.334, 5.438, 5.838], [0.918, 10.482, 6.635], [5.293, 10.36, 8.365], [8.407, 6.592, 6.296], [3.147, 2.494, 6.204], [7.338, 6.035, 11.281], [6.846, 7.582, 11.174], [2.041, 4.934, 6.174], [6.105, 4.55, 8.087], [6.341, 0.931, 7.713], [5.27, 0.109, 9.966], [0.314, 2.493, 8.448], [7.405, 8.448, 8.293], [2.894, 7.03, 10.102], [0.814, 1.424, 7.357], [8.409, 8.034, 5.466], [5.873, 8.886, 7.904], [4.639, 5.09, 10.385], [0.693, 5.272, 7.042], [0.038, 9.875, 16.769], [0.725, 2.054, 18.096], [3.574, 0.929, 6.249], [9.287, 2.164, 8.841], [7.202, 8.371, 12.531], [3.861, 0.274, 7.725], [3.52, 9.825, 14.256], [2.281, 0.068, 5.737], [0.476, 9.514, 9.417], [3.686, 4.793, 16.804], [0.561, 5.923, 12.576], [8.297, 3.725, 12.584], [1.339, 6.683, 9.805], [8.941, 1.153, 10.079], [8.01, 5.31, 12.592], [7.385, 9.045, 13.986], [7.872, 6.982, 7.788], [10.147, 10.115, 5.686], [5.003, 0.852, 5.451], [7.363, 0.181, 13.754], [9.514, 10.193, 9.671], [0.218, 3.897, 7.706], [5.804, 1.466, 10.735], [1.464, 10.45, 10.333], [9.927, 5.966, 6.271], [1.153, 6.205, 8.269], [3.721, 6.044, 12.559], [7.592, 0.254, 5.46], [1.976, 7.425, 15.86], [3.555, 4.084, 8.214], [7.454, 1.313, 10.645], [7.372, 5.789, 17.221], [5.267, 2.715, 9.828], [1.118, 1.393, 11.011], [6.264, 4.364, 6.456], [4.085, 6.472, 11.048], [7.483, 8.361, 9.908], [9.454, 6.082, 12.756], [4.898, 4.13, 9.128], [9.975, 1.471, 11.356], [6.743, 2.852, 6.006], [3.355, 4.049, 6.589], [1.088, 4.668, 13.493], [0.94, 9.397, 7.839], [4.732, 4.597, 5.9], [8.635, 9.6, 5.988], [5.232, 7.604, 11.023], [4.595, 9.573, 23.734], [5.256, 1.669, 12.235], [3.728, 2.07, 14.592], [6.594, 0.724, 20.778], [0.951, 4.392, 15.636], [7.364, 0.827, 25.494], [2.066, 9.571, 23.528], [0.824, 2.574, 25.116], [7.363, 7.829, 25.505], [7.79, 8.276, 18.244], [7.363, 4.322, 25.5], [4.92, 4.327, 25.542], [3.976, 2.632, 21.047], [4.92, 7.821, 25.545], [4.599, 2.576, 23.729], [2.874, 9.55, 19.885], [5.895, 8.407, 20.392], [3.441, 4.372, 21.922], [8.982, 1.229, 21.819], [1.459, 10.124, 17.531], [6.069, 2.574, 25.122], [9.842, 9.573, 23.737], [0.77, 4.011, 19.005], [10.248, 8.272, 17.076], [7.618, 2.537, 20.837], [4.922, 0.826, 25.545], [7.315, 6.082, 23.545], [6.067, 9.573, 25.126], [3.343, 6.262, 19.662], [8.766, 7.723, 21.907], [1.632, 0.741, 19.314], [0.818, 6.074, 25.118], [0.212, 2.524, 21.702], [1.58, 9.187, 21.486], [1.167, 0.792, 21.461], [3.48, 7.824, 24.014], [6.063, 6.075, 25.126], [9.674, 2.88, 19.949], [0.751, 4.685, 21.139], [8.728, 7.825, 24.027], [10.026, 4.194, 17.361], [7.313, 9.575, 23.541], [2.434, 6.071, 21.405], [4.598, 6.076, 23.726], [10.176, 4.328, 25.547], [4.701, 3.636, 17.315], [2.117, 7.827, 25.492], [8.754, 4.203, 21.905], [9.844, 6.077, 23.733], [9.561, 6.022, 21.182], [4.917, 10.105, 20.291], [3.94, 0.808, 21.842], [3.484, 4.325, 24.01], [3.192, 7.896, 21.938], [0.713, 2.507, 15.085], [2.07, 2.576, 23.528], [3.981, 1.493, 19.251], [2.117, 4.321, 25.485], [9.039, 6.677, 17.878], [3.485, 0.824, 24.011], [8.731, 4.326, 24.025], [10.177, 0.825, 25.545], [9.846, 2.578, 23.733], [0.822, 9.571, 25.118], [4.269, 6.296, 17.051], [8.734, 0.825, 24.022], [2.117, 0.822, 25.482], [9.135, 0.19, 17.08], [5.554, 1.864, 17.922], [2.067, 6.08, 23.532], [10.174, 7.822, 25.549], [7.319, 2.58, 23.539], [3.109, 4.712, 15.244], [5.6, 10.264, 18.361], [0.442, 8.018, 9.986], [3.752, 7.488, 14.536], [2.054, 0.811, 14.566], [9.944, 5.879, 15.607], [0.088, 7.794, 14.828], [5.84, 6.469, 19.121], [0.413, 10.059, 15.15], [0.244, 9.691, 19.895], [7.379, 2.308, 18.674], [7.042, 5.648, 13.868], [6.076, 1.01, 16.194], [3.386, 3.593, 12.997], [8.265, 9.467, 20.605], [6.099, 8.842, 15.029], [0.211, 6.116, 19.006], [5.777, 3.372, 20.612], [7.96, 4.906, 15.512], [1.985, 2.742, 20.21], [8.643, 8.534, 14.819], [1.87, 1.718, 12.383], [7.037, 9.656, 16.866], [9.061, 1.927, 13.706], [2.066, 7.634, 18.142], [8.29, 2.897, 15.614], [8.221, 6.116, 19.708], [5.24, 0.622, 14.222], [0.772, 7.338, 21.305], [9.145, 2.283, 17.489]]}, "structure_after_r2SCAN": {"cell_angstrom": [10.5, 10.5, 31.0], "elements": "O O O O Si O O Si Si Si O O Si O O O O Si Si O O O O O Si Si O Si O O O O O Si Si Si O Si Si Si Si O O O O O O Si O O O O O O O O O O Si Si Si O O Si O O Si O O O Si O O O O O Hf O O Hf O O O O Hf O O O O O O O Hf O Hf O Hf O O Hf O O Hf Hf Hf Hf O Hf Hf O O Hf O O Hf O O O O O O Hf Hf O Hf O O O O O Hf Hf Hf O O Hf O Hf O O Hf O O O O O O La In O In La O O O O O La La O O O In O O O In La La O O In O In", "tags": "101101000001100010010001011001010111111110001101100101011110111010010001211112222122122111112211122211121112211212122121211121121212222212211222111111111111111111111111111111", "positions_angstrom": [[0.955, 5.644, 10.89], [8.428, 9.501, 7.597], [1.288, 2.499, 9.754], [2.362, 4.982, 17.256], [6.46, 1.243, 6.121], [1.124, 7.505, 12.834], [7.334, 5.438, 5.838], [0.918, 10.482, 6.635], [5.293, 10.36, 8.365], [8.407, 6.592, 6.296], [3.147, 2.494, 6.204], [7.353, 6.066, 11.106], [6.863, 7.612, 11.086], [2.041, 4.934, 6.174], [6.105, 4.55, 8.087], [6.341, 0.931, 7.713], [5.276, 0.117, 9.961], [0.314, 2.493, 8.448], [7.405, 8.448, 8.293], [2.926, 7.095, 9.976], [0.814, 1.424, 7.357], [8.409, 8.034, 5.466], [5.873, 8.886, 7.904], [4.593, 5.078, 10.39], [0.693, 5.272, 7.042], [0.182, 10.238, 16.481], [0.973, 2.495, 17.807], [3.574, 0.929, 6.249], [9.287, 2.164, 8.841], [7.072, 8.381, 12.484], [3.861, 0.274, 7.725], [3.628, 10.065, 14.19], [2.281, 0.068, 5.737], [0.502, 9.536, 9.422], [3.872, 5.155, 16.544], [0.556, 6.05, 12.429], [8.331, 3.715, 12.345], [1.368, 6.728, 9.759], [8.969, 1.161, 10.084], [8.024, 5.286, 12.384], [7.438, 9.175, 13.846], [7.872, 6.982, 7.788], [10.147, 10.115, 5.686], [5.003, 0.852, 5.451], [7.473, 0.287, 13.548], [9.545, 10.209, 9.667], [0.218, 3.897, 7.706], [5.841, 1.482, 10.686], [1.498, 10.468, 10.333], [9.927, 5.966, 6.271], [1.153, 6.205, 8.269], [3.775, 6.251, 12.461], [7.592, 0.254, 5.46], [2.09, 7.729, 15.591], [3.555, 4.084, 8.214], [7.473, 1.3, 10.6], [7.522, 6.16, 16.975], [5.288, 2.714, 9.776], [1.167, 1.426, 10.992], [6.264, 4.364, 6.456], [4.111, 6.553, 10.926], [7.564, 8.439, 9.893], [9.443, 6.086, 12.59], [4.898, 4.13, 9.128], [10.024, 1.486, 11.339], [6.743, 2.852, 6.006], [3.355, 4.049, 6.589], [1.178, 4.881, 13.377], [0.94, 9.397, 7.839], [4.732, 4.597, 5.9], [8.635, 9.6, 5.988], [5.281, 7.636, 10.773], [4.847, 10.022, 23.366], [5.299, 1.757, 12.165], [3.859, 2.319, 14.497], [6.769, 1.167, 20.548], [1.093, 4.686, 15.461], [7.616, 1.276, 25.126], [2.318, 10.02, 23.16], [1.076, 3.023, 24.748], [7.615, 8.278, 25.138], [7.984, 8.627, 17.98], [7.615, 4.771, 25.132], [5.172, 4.776, 25.175], [4.208, 3.068, 20.713], [5.172, 8.27, 25.177], [4.851, 3.025, 23.361], [3.135, 9.968, 19.503], [6.15, 8.829, 20.128], [3.698, 4.819, 21.559], [9.214, 1.648, 21.484], [1.66, 10.596, 17.087], [6.321, 3.023, 24.755], [10.094, 10.022, 23.369], [0.997, 4.444, 18.748], [10.424, 8.652, 16.824], [7.836, 2.984, 20.57], [5.174, 1.275, 25.177], [7.567, 6.531, 23.177], [6.319, 10.022, 24.758], [3.575, 6.692, 19.32], [9.048, 8.186, 21.543], [1.914, 1.174, 18.953], [1.07, 6.523, 24.751], [0.467, 2.933, 21.37], [1.834, 9.62, 21.117], [1.364, 1.186, 21.069], [3.733, 8.273, 23.646], [6.315, 6.524, 24.758], [9.901, 3.293, 19.643], [0.993, 5.11, 20.836], [8.98, 8.274, 23.659], [10.198, 4.605, 17.164], [7.565, 10.024, 23.173], [2.687, 6.514, 21.066], [4.85, 6.525, 23.358], [10.428, 4.777, 25.179], [4.926, 4.035, 17.044], [2.369, 8.276, 25.124], [8.975, 4.644, 21.554], [10.096, 6.526, 23.365], [9.811, 6.465, 20.854], [5.147, 10.502, 20.046], [4.096, 1.241, 21.5], [3.736, 4.774, 23.643], [3.46, 8.348, 21.566], [0.845, 2.783, 14.98], [2.322, 3.025, 23.16], [4.186, 1.926, 18.922], [2.369, 4.77, 25.117], [9.231, 7.023, 17.576], [3.738, 1.273, 23.643], [8.984, 4.775, 23.658], [10.429, 1.274, 25.178], [10.098, 3.027, 23.365], [1.074, 10.02, 24.75], [4.455, 6.667, 16.704], [8.986, 1.274, 23.655], [2.369, 1.271, 25.114], [9.309, 0.565, 16.84], [5.786, 2.268, 17.642], [2.32, 6.529, 23.164], [10.427, 8.271, 25.182], [7.571, 3.029, 23.171], [3.256, 4.998, 15.016], [5.852, 10.693, 18.136], [0.453, 8.038, 9.973], [3.955, 7.734, 14.38], [2.182, 1.071, 14.516], [10.08, 6.211, 15.402], [0.23, 8.1, 14.576], [6.076, 6.861, 18.844], [0.422, 10.368, 14.83], [0.55, 10.062, 19.472], [7.602, 2.661, 18.424], [7.031, 5.619, 13.64], [6.299, 1.364, 15.929], [3.479, 3.787, 12.867], [8.474, 9.925, 20.284], [6.2, 9.074, 14.954], [0.42, 6.539, 18.717], [6.002, 3.823, 20.261], [8.116, 5.234, 15.297], [2.215, 3.157, 19.924], [8.723, 8.646, 14.616], [1.941, 1.818, 12.324], [7.232, 10.026, 16.658], [9.16, 2.043, 13.67], [2.202, 8.063, 17.877], [8.48, 3.236, 15.454], [8.443, 6.489, 19.416], [5.336, 0.828, 14.099], [1.044, 7.771, 20.932], [9.389, 2.662, 17.301]]}, "run_times": ["melt and quench of 2 cells with the learned potential PET-MAD, 64 runs (174 atoms): 2,218 to 4,965 s each on 4 vCPUs (AMD EPYC, Intel Xeon).", "r²SCAN relaxation, 128 runs (174 atoms): 149 to 1,180 s each on 16 vCPUs (AMD EPYC, Intel Xeon).", "HSE06 single point, 4 runs (174 atoms): 470 to 795 s each on 16 vCPUs (AMD EPYC, Intel Xeon)."]}